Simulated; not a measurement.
{"formula": "Mg2Si", "space_group": "Fm-3m", "property": "sound speeds, the Debye temperature, and rough estimates of the thermal conductivity", "method": {"name": "Christoffel's equation for sound, starting from the crystal as relaxed in PBEsol", "program": "dft", "run_in": "PBEsol", "by_quantity": ["Debye temperature, longitudinal speed of sound, transverse speed of sound: PBEsol, from the elastic constants"], "in_general": "The elastic constants, from strained cells in the ground state's own method, give the speeds and the Debye temperature. Cahill's model gives the conductivity of a glass, and Slack's formula a rough one for the crystal, with no scattering calculated and the anharmonicity guessed from Poisson's ratio. In our test on 51 measured crystals, with r²SCAN's elastic constants, Slack's was typically off by a factor of 2.6, either way. The ground state's own program gives the stresses. Our own scripts fit the elastic constants to them, and apply the published formulas."}, "structure": {"cell": {"a": 6.324}, "sites": [["Mg", "8c", 0.25, 0.25, 0.25], ["Si", "4a", 0, 0, 0]], "relaxed_in": "PBEsol", "starting_structure": "a measured one from the Crystallography Open Database"}, "values": {"longitudinal_sound_speed_of_a_polycrystal_in_km/s": 7.68, "shear_sound_speed_of_a_polycrystal_in_km/s": 4.82, "Debye_mean_of_the_sound_speeds_in_km/s": 5.31, "highest_sound_speed_in_any_direction_in_km/s": 7.7, "lowest_sound_speed_in_any_direction_in_km/s": 4.8, "acoustic_impedance_of_a_polycrystal_in_MRayl": 15.5, "Debye_temperature_from_the_elastic_constants_in_K": 572, "least_lattice_thermal_conductivity_at_300_K_by_Cahill's_model_in_W/(m_K)": 1.04, "lattice_thermal_conductivity_at_300_K_by_Slack's_formula_in_W/(m_K)": 49.8}, "notes_on_the_results": {"notes": ["Sound, from the elastic constants by the DFT code's PBEsol: in a polycrystal 7.68 km/s lengthwise and 4.82 in shear, from a bulk modulus of 56.2 GPa, a shear modulus of 46.8 GPa and a density of 2.01 g/cm³. Its acoustic impedance is 15.5 MRayl.", "The three waves' speeds in km/s are 7.70, 4.80 and 4.80 along a. Over all directions they range from 4.80 to 7.70.", "Debye temperature: 572 K, from a mean speed of 5.31 km/s, which is over the single crystal's directions and weights the slowest waves most.", "Cahill's model gives 1.04 W/(m K) at 300 K for the conductivity that its lattice would have as a glass, which is roughly the least that it could have.", "Slack's formula gives 50 W/(m K) at 300 K, for 3 atoms in the primitive cell and a Grüneisen parameter of 1.19, which is only guessed from Poisson's ratio, 0.17. No scattering of phonons was calculated."]}, "run_times": {"this_calculation": ["PBEsol relaxation in a fixed cell for the elastic constants, 2 runs (3 atoms, 17×17×17 k-mesh, 3 steps): 18 to 20 s each on 16 vCPUs (Intel Xeon)."]}}